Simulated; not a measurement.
{"material": "amorphous Zr₃₃Hf₂₇Y₂₁Ti₁₉ oxide", "nominal_atomic_percent": {"Hf": 9.33, "O": 65.46, "Ti": 6.56, "Y": 7.25, "Zr": 11.4}, "how_its_cells_were_made": "The learned potential PET-MAD-S 1.6 cooled 6 melts of about 100 atoms (starting temperature 4100 to 4500 K) at 91 to 280 K/ps, with its pressure corrected to DFT's, to 45% of their starting temperature, and then to 300 K in a few ps. VASP, in r²SCAN+rVV10 without spin, then relaxed each glass's atoms and volume at 0 K. Springs kept the hot anions from pairing. So fast a quench leaves more disorder than a real glass has, and the composition may really crystallise or unmix.", "cell": "Number 2 of 6. One cell's values scatter about the glass's.", "atoms_in_the_cell": {"Hf": 10, "O": 65, "Ti": 6, "Y": 6, "Zr": 12}, "structure": {"method": "A learned potential's quench, last relaxed in r²SCAN+rVV10 by our DFT code.", "cubic_cell_side_angstrom": 10.862, "positions_angstrom": {"Hf": [[8.11, 10.44, 5.4], [4.96, 3.43, 4.92], [8.47, 4.42, 4.13], [1.78, 1.57, 10.56], [7.98, 9.35, 0.99], [5.14, 0.27, 10.55], [2.95, 9.3, 2.15], [10.79, 3.81, 1.21], [10.62, 1.44, 4.49], [6.15, 3.67, 1.26]], "O": [[1.63, 5.15, 0.57], [4.49, 3.47, 10.86], [1.74, 7.22, 8.86], [1.48, 0.91, 5.53], [4.8, 2.55, 6.88], [8.48, 7.78, 10.61], [6.51, 7.46, 6.81], [1.9, 2.71, 1.42], [3.83, 4.81, 8.27], [3.51, 0.25, 6.77], [6.14, 9.42, 0.08], [10.18, 3.41, 4.98], [7.32, 4.98, 0.37], [8.91, 8.64, 4.88], [3.19, 0.12, 10.01], [9.8, 5.22, 2.66], [6.05, 10.13, 5.39], [4.32, 10.79, 1.66], [0.4, 3.11, 10.21], [9.27, 5.96, 5.31], [6.53, 3.91, 8.53], [10.69, 5.32, 8.5], [7.58, 3.29, 2.69], [0.97, 6.33, 5.95], [1.2, 3.48, 7.24], [4.96, 3.95, 2.91], [10.29, 2.36, 2.59], [8.87, 4.0, 7.22], [4.84, 5.7, 1.24], [7.18, 5.77, 3.27], [5.33, 7.15, 9.4], [5.37, 1.61, 4.11], [3.17, 8.19, 6.52], [1.49, 9.68, 7.88], [7.02, 3.69, 5.46], [3.28, 8.38, 0.32], [3.29, 10.07, 4.08], [8.16, 9.45, 7.24], [8.65, 2.07, 8.76], [4.9, 5.52, 5.25], [9.48, 8.3, 2.1], [10.32, 8.01, 7.59], [0.11, 8.77, 10.42], [5.49, 1.57, 9.06], [8.42, 6.57, 8.46], [8.37, 10.41, 9.83], [0.19, 0.6, 9.65], [4.53, 8.13, 2.71], [9.02, 2.69, 0.44], [6.85, 7.66, 1.63], [1.56, 10.48, 0.96], [6.49, 1.66, 0.85], [7.28, 1.18, 6.67], [9.41, 0.04, 1.14], [0.03, 10.61, 3.33], [9.87, 5.54, 0.11], [1.2, 8.38, 2.53], [3.02, 5.71, 3.14], [3.01, 3.19, 5.06], [8.59, 1.16, 4.16], [9.87, 0.39, 6.1], [0.93, 8.93, 5.46], [7.19, 10.45, 2.62], [2.82, 2.52, 9.03], [5.39, 9.98, 8.66]], "Ti": [[4.74, 3.33, 8.98], [0.02, 9.72, 1.81], [1.42, 7.78, 7.03], [2.38, 10.05, 5.68], [9.28, 1.17, 10.14], [7.42, 2.95, 7.16]], "Y": [[10.17, 10.23, 7.93], [4.61, 6.63, 7.24], [1.78, 4.64, 9.21], [10.68, 7.55, 4.09], [8.67, 4.31, 9.47], [7.01, 8.54, 8.92]], "Zr": [[10.69, 4.69, 6.5], [5.45, 0.4, 7.2], [3.1, 4.46, 1.68], [5.33, 10.69, 3.52], [1.95, 9.23, 9.82], [2.65, 2.21, 6.7], [10.18, 7.08, 9.5], [5.01, 6.24, 3.37], [8.29, 1.48, 2.2], [8.41, 6.34, 1.48], [5.13, 7.53, 0.44], [8.43, 7.41, 6.54]]}}, "density": {"method": "The volume that VASP's r²SCAN+rVV10 gave after the learned potential's quench.", "known_error": "It was 4% from the measured density (root mean square) in 45 oxide glasses and dense films.", "g_per_cm3": 6.14}, "thermal_conductivity": {"method": "Calculated by the harmonic theory of Allen and Feldman, in r²SCAN+rVV10 without spin, by our plane-wave PAW DFT code. That relaxed the cell's atoms again at its volume, to 0.003 eV/Å, and found its force constants by perturbation theory, at 500 eV and Γ. They were interpolated to 4×4×4 wavevectors, with the long-ranged forces of the Born charges. A mode's diffusivity sums its couplings to the others by the heat flux, and we gave that sum's delta function a Gaussian's standard deviation of 1.1 meV, which is four spacings of the lower half of the modes. The modes have Bose–Einstein statistics, and the structure is frozen at every temperature. Anharmonicity, the long free paths of sound waves, any electrons' heat and a film's interfaces are left out.", "known_error": "It usually reads low, and it failed its check on films. For about 55 bulk oxide glasses at room temperature, it gave a median 0.8 of the measured value, and 0.65 to 1.1 for eight in ten. About a quarter of those were measured as diffusivities, which we multiplied by our own heat capacities. For 19 oxide and nitride films the median was 0.8 too, but that range was 0.5 to 1.6, and it predicted the changes between one laboratory's films no better than assuming none. In–Zn and In–Ga–Zn oxides read 0.45 to 0.75, and no oxide of Hf or Zr could be checked. Other temperatures are nearly unchecked, and the cold values can be much lower still, as Si₃N₄'s was at 100 K.", "at_300_k_w_per_m_k": 0.872, "along_x_y_and_z_at_300_k_w_per_m_k": [0.894, 0.834, 0.887], "by_temperature_w_per_m_k": {"100 K": 0.415, "150 K": 0.589, "200 K": 0.717, "250 K": 0.808, "300 K": 0.872, "400 K": 0.951, "500 K": 0.995, "600 K": 1.02}}, "dielectric_response": {"method": "Perturbation theory in r²SCAN+rVV10 by our DFT code, on a shifted 2×2×2 mesh, with the ions' part from the harmonic modes at Γ. One soft mode can dominate that part in a cell.", "known_error": "These weren't themselves checked against measurements. In 356 oxide cells both constants were a median 2% above those of a method in VASP, whose static constant erred by about 25% against measured oxides. That one was 1.6 to 1.8 times too high for five of nine films with much La or Zr, and only 0.4 to 0.6 of the four highest measured constants, those of Nb₂O₅, SrTa₂O₆, LaLuO₃ and a bismuth borate.", "electronic_dielectric_constant": 4.43, "static_dielectric_constant": 21.1, "mean_born_charges_e": {"Hf": 5.15, "O": -2.52, "Ti": 4.82, "Y": 3.91, "Zr": 5.0}}, "notes_on_the_results": {"remarks": ["1 of the 6 melts showed Bragg peaks at first, and ended amorphous only when cooled again, faster."]}, "run_times": ["r²SCAN+rVV10 relaxation, perturbation theory with a field and Allen–Feldman sums in our DFT code (99 atoms): 652 s on 16 vCPUs (AMD EPYC)."]}